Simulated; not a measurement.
{"formula": "Cr3(PO4)2", "space_group": "P-1", "property": "relaxed structure and formation energy", "method": {"name": "r²SCAN+U (U = 1 eV on Cr)", "program": "dft", "known_error": "On oxides and halides with a U in our tests, it missed measured formation enthalpies by 0.03 eV per atom and volumes by 1% on average. Its competing phases and elements may have used any of our builds. Put on one zero, their energies agreed within 0.13 meV per atom in nine of ten, but about one magnetic run in fifty ended in another state."}, "notes": ["A learned potential took the relaxation's first steps, and DFT finished it. No distortion of lower symmetry was looked for, except any that an order of spins or orbitals brings, so the crystal may be unstable against one.", "The hull is built from a list of measured and predicted phases of these elements, in the same method. Most of those were relaxed by a learned potential and then loosely by DFT, which in a few left the potential's cell as it was.", "The energies of the metals with a U, and of O₂, F₂ and Cl₂, each have a shift that is fitted to measured formation enthalpies.", "A label such as Cr1 counts that element's sites, in the structure's order.", "The formation energy is relative to Cr's fitted energy, black P (measured enthalpies usually start from red P or else from white P, which lies higher) and O₂'s fitted energy.", "Its gap is called direct or indirect in the zone of the magnetic cell, which is twice as large as the crystal's primitive cell and folds its bands.", "In our tests on oxides, the gap in r²SCAN with a U missed measured ones by 0.5 eV on average, and was about as often too wide as too narrow.", "r²SCAN+U can choose the wrong magnetic order, or give one to a crystal that really has none."], "caution": "Some of these results are doubtful; see the notes after them.", "structure": {"cell": {"a": 4.929, "b": 5.5, "c": 6.355, "alpha": 74.17, "beta": 87.67, "gamma": 69.36}, "sites": [["Cr", "1a", 0, 0, 0], ["Cr", "2i", 0.273, 0.2164, 0.3205], ["P", "2i", 0.3615, 0.3393, 0.7826], ["O", "2i", 0.1626, 0.6214, 0.6638], ["O", "2i", 0.2336, 0.2309, 0.0019], ["O", "2i", 0.3332, 0.6674, 0.1704], ["O", "2i", 0.3714, 0.1385, 0.6459]], "relaxed_in": "r²SCAN+U (U = 1 eV on Cr)", "before_relaxation": {"source": "a calculated one from the Open Quantum Materials Database", "space_group": "P-1", "cell": {"a": 4.94, "b": 5.374, "c": 6.384, "alpha": 72.04, "beta": 84.92, "gamma": 68.81}, "sites": [["Cr", "1a", 0, 0, 0], ["Cr", "2i", 0.2787, 0.23, 0.3185], ["P", "2i", 0.3631, 0.3571, 0.7766], ["O", "2i", 0.1736, 0.6568, 0.6598], ["O", "2i", 0.2332, 0.2405, 0.0023], ["O", "2i", 0.3272, 0.6568, 0.1823], ["O", "2i", 0.3668, 0.1547, 0.6436]]}}, "values": {"formation_energy_eV_per_atom": -2.287, "energy_above_hull_meV_per_atom": 40, "band_gap_eV": 2.65, "gap_is_direct": false, "least_direct_gap_eV": 2.75, "density_g_per_cm3": 3.71, "volume_Å3_per_atom": 11.91, "magnetic_order": "antiferromagnetic", "kind_of_order_is_decided_in_this_method": true, "net_moment_μB_per_formula_unit": 0.0, "dimensions_of_bonding": 3, "is_polar": false, "nearest_neighbours_Å": {"P–O": 1.51, "Cr–O": 1.99}, "neighbours": {"Cr1": "4 O (2 at 1.99 and 2 at 2.04 Å) [CrO₄ square]", "Cr2": "5 O (4 at 2.02 to 2.08 and 1 at 2.52 Å)", "P": "4 O at 1.51 to 1.57 Å", "O1": "1 P at 1.51 Å and 1 Cr at 2.02 Å (P–O–Cr 127°)", "O2 and O4": "1 P at 1.56 to 1.57 Å and 2 Cr at 1.99 to 2.08 Å", "O3": "1 P at 1.53 Å and 2 Cr at 2.04 and 2.52 Å"}, "shortest_distances_of_other_pairs_Å": {"Cr–Cr": 3.09}, "lowest_mixture_of_other_formulas": [{"formula": "CrPO4", "space_group": "Imma", "share_of_atoms": 0.646, "formation_energy_eV_per_atom": -2.47, "structure_is_from": "the Materials Project"}, {"formula": "Cr2O3", "space_group": "R-3c", "share_of_atoms": 0.308, "formation_energy_eV_per_atom": -2.375, "structure_is_from": "the Materials Project"}, {"formula": "P", "share_of_atoms": 0.046}], "energy_above_that_mixture_meV_per_atom": 40}, "notes_on_the_results": {"notes": ["Through its 4 O, Cr1 shares corners with 4 Cr (Cr–O–Cr 104 to 121°) and 4 P. Through its 5 O, Cr2 shares an edge with 1 Cr, and corners with 2 Cr (Cr–O–Cr 104 to 121°) and 5 P. Through its 4 O, P shares corners with 7 Cr.", "Another structure of this formula, one from the Materials Project in space group P2_1/c, lies 3 meV per atom above the crystal, which counts as a tie, and has nearly the same volume.", "Occupations of the d shells' natural orbitals, out of 1 for each spin, with U = 1 eV on Cr: Cr1, majority 0.99 × 3, 0.93, 0.23 and minority 0.17, 0.06 × 2, 0.04, 0.03; Cr2, majority 0.99, 0.98 × 2, 0.95, 0.21 and minority 0.15, 0.06 × 2, 0.04, 0.03.", "The electrons with a U may settle in several states, and this is the lowest that a search found in this cell."]}, "run_times": {"relaxation_and_ground_state": ["The learned potential PET-OMat, first guess at the structure, which DFT may not use (13 atoms): 13 s on 4 vCPUs (AMD EPYC).", "r²SCAN+U single point, 8 runs (13 atoms, spin-polarised): from 14 s (60 k-points, light settings) to 24 s (64 k-points) on 4 vCPUs (AMD EPYC), summing to 2.2 min.", "r²SCAN+U single point, 18 runs (spin-polarised): from 6 s (26 atoms, 30 k-points, light settings) to 42 s (26 atoms, 160 k-points) on 16 vCPUs (AMD EPYC), summing to 3.2 min.", "r²SCAN+U search for the lowest filling of the orbitals, 2 runs (spin-polarised, light settings): 19 s (13 atoms, 18 k-points) and 23 s (26 atoms, 12 k-points) on 4 vCPUs (AMD EPYC).", "r²SCAN+U relaxation, 3 runs (spin-polarised): from 13 s (13 atoms, 64 k-points, 6 steps) to 20 s (26 atoms, 32 k-points, 8 steps) on 16 vCPUs (AMD EPYC), summing to 48 s.", "r²SCAN+U single point with band energies, 2 runs (26 atoms, 160 k-points, spin-polarised): 45 s (bands at 68 k-points) and 59 s (bands at 136 k-points) on 16 vCPUs (AMD EPYC).", "Together these used 1.8 vCPU-hours."]}}